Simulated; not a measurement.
{"step": "NH3* + Cl* → NH2* + HCl*", "face": "CoSi(100)", "about": "Part of a network of reactions for the thermal atomic layer deposition of CoSi on itself. The slab was cut from the crystal at rev-vdW-DF2's lattice (a = 4.419 Å), and is 7.5 Å thick, with its lowest 50% of atoms held and Co and Si outermost. In rev-vdW-DF2 it had the lowest surface energy, by only 1 to 3%, of 29 endings of 6 low-index faces that aren't polar, each in its smallest cell, at chemical potentials midway between those of the film's equilibria with its two neighbouring solids. In rev-vdW-DF2's tests of this slab with Cl, CO and an adatom, a finer k-mesh than the energies' moved an energy of adsorption by up to 0.008 eV (0.5%), a wider cell (where the site was the same) by 0.005 eV (0.3%), and more held layers by 0.01 eV (0.7%), where the percentages are of those energies' mean size. The clean slab has no moment in rev-vdW-DF2, but r²SCAN+rVV10 has a magnetic state that is 20 meV an atom lower, which isn't used.", "method": "Plane-wave PAW DFT in our DFT code. rev-vdW-DF2 made the structures and vibrations, from starts that learned potentials proposed, and r²SCAN+rVV10, optB88-vdW and RPBE are single points on those structures. optB88-vdW is close kin to rev-vdW-DF2, so their agreement shows little, and RPBE has no dispersion, so it binds large fragments too weakly. A star marks what is adsorbed. Each fragment is alone in its cell on a clean face, where a film that grows is crowded and rough. Energies are electronic, with no zero-point energy unless they say so. The slab is Co48Si48, with its lowest 48 atoms held, in a cell of 1.17 nm² by 22.5 Å, with a dipole correction. Its k-mesh is 2×2 shifted for structures and 3×3 for energies, which are extrapolated from a Gaussian smearing of 0.2 eV. Each energy had a search for lower electronic states. rev-vdW-DF2's also tested for a magnet, and the other methods have spin only where it found one. Wavenumbers are with the slab held still, so by the reduced mass the stretch of a bond to one of its atoms is too low, by up to about half where that atom is much the lighter. Reactants and products are each at their lowest found, and apart, from runs that aren't among those timed here. Atoms count as bonded within 1.22 times the sum of their covalent radii plus 0.1 Å, and hollows of different stacking aren't told apart.", "search": "The learned potential PET-MAD began 18 scans and 40 guesses with the bonds half made, and refined the lowest, which it also tried at 24 other places. Another learned potential climbed from 32 copies of the lowest tops. DFT tried 2 of the lowest paths, and a lower one may exist. Moves between sites and conformers are taken to be faster than the step. One calculator jumped between all these structures, which is the likely cause of any warning on its trajectory's energy.", "known_errors": ["Against 15 barriers of small molecules on Ru, Rh, Ir and NiAl, derived from measurements (three are those of functionals that match molecular beams, one of them RPBE), the mean absolute error was 0.41 eV (46% of the mean size) in rev-vdW-DF2, 0.50 (55%) in r²SCAN+rVV10, 0.35 (39%) in optB88-vdW and 0.16 (18%) in RPBE. On average rev-vdW-DF2 put the 7 from the gas 0.56 eV (77%) too low, the 5 splittings on the surface 0.29 eV (31%) too low and the 3 recombinations 0.28 eV (22%) too high. In rev-vdW-DF2, 29 differences between them of over 0.2 eV (0.87 on average) were 58% off, and 86% had the right sign. So rev-vdW-DF2 missed our pass mark (0.2 eV and 25%, with differences under 50% off and 85% right in sign). RPBE met it. Trends between faces are barely tested. No measured case had a halogen, a precursor or a large ligand, or was on Mo or a silicide.", "A random 162 steps were searched again on PET-MAD alone, about three times as hard and from another seed. In rev-vdW-DF2 its top was over 0.1 eV lower (about 14% of a typical barrier) in 24, and that much higher in 11. Only 10 of the lower ones were converged saddles that lead to the products, and those were at most 0.5 eV lower.", "As a test of the program alone, VASP made r²SCAN+rVV10 single points on the same structures for 1099 steps of smaller fragments without spin. Its barriers differed from our DFT code's by a mean 0.004 eV (0.6% of their mean size), and by at most 0.03."], "outcome": "The top is a saddle that was converged on DFT's forces, with a negative curvature along its mode. DFT relaxations from its two sides gave the structures before and after it. Those could stop at 0.05 eV/Å, so either may be a shelf and no true minimum.", "top_above_the_reactants_eV": {"rev-vdW-DF2": 1.14, "r²SCAN+rVV10": 1.19, "optB88-vdW": 1.15, "RPBE": 1.24, "range": "0.10 eV, 8% of their mean size (0.05 eV without RPBE)"}, "reaction_energy_eV": {"rev-vdW-DF2": 1.0, "r²SCAN+rVV10": 1.04, "optB88-vdW": 1.0, "RPBE": 1.01, "range": "0.04 eV, 4% of their mean size (0.04 eV without RPBE)", "signs": "agree"}, "rates": {"about": "By transition-state theory, at kT/h over the highest in free energy of the top and the two sides, with no tunnelling, diffusion or count of equivalent paths. Where two fragments meet, a constant is per site, and is to be multiplied by both coverages. The adsorbate's atoms vibrate harmonically on a rigid slab, with imaginary modes and those under 50 cm⁻¹ raised to that, which understates the entropy of what is loosely bound.", "°C": [200, 300, 400], "forward": {"rev-vdW-DF2_zero_point_change_to_the_top_eV": -0.15, "rev-vdW-DF2_prefactor_over_the_top_at_300_°C_per_s": "2.3e+12", "log10_rate_constant_per_s": {"rev-vdW-DF2": [1.8, 3.6, 5.0], "r²SCAN+rVV10": [1.3, 3.2, 4.6], "optB88-vdW": [1.7, 3.5, 4.9], "RPBE": [0.7, 2.8, 4.2], "range": [1.1, 0.8, 0.8], "range_without_RPBE": [0.5, 0.4, 0.4]}}, "backward": {"rev-vdW-DF2_zero_point_change_to_the_top_eV": -0.03, "rev-vdW-DF2_prefactor_over_the_top_at_300_°C_per_s": "1.6e+12", "log10_rate_constant_per_s": {"rev-vdW-DF2": [11.0, 11.2, 11.3], "r²SCAN+rVV10": [11.0, 11.2, 11.3], "optB88-vdW": [10.9, 11.1, 11.3], "RPBE": [10.0, 10.4, 10.7], "range": [1.0, 0.8, 0.6], "range_without_RPBE": [0.1, 0.1, 0.0]}}}, "in_rev-vdW-DF2": {"apart": {"NH3*": "N to 1 Co", "Cl*": "Cl to 1 Co and 1 Si", "HCl*": "Cl to 1 Co", "NH2*": "N to 1 Co and 1 Si"}, "along_the_path": {"before": {"eV_against_the_top_on_the_structures_mesh": -0.9, "parting_N1–H4_Å": 1.05, "forming_H4–Cl5_Å": 2.08, "bonded": "N to 1 Si; Cl to 1 Co"}, "top": {"eV_against_the_top_on_the_structures_mesh": 0.0, "parting_N1–H4_Å": 1.85, "forming_H4–Cl5_Å": 1.35, "bonded": "N to 1 Co and 1 Si; Cl to 1 Co"}, "after": {"eV_against_the_top_on_the_structures_mesh": -0.1, "parting_N1–H4_Å": 4.15, "forming_H4–Cl5_Å": 1.3, "bonded": "N to 1 Co and 1 Si; Cl to 1 Co"}}, "at_the_top": {"bonds_to_the_slab_Å": {"N1–Si(s)": [1.84], "N1–Co(s)": [2.3], "Cl5–Co(s)": [2.36]}, "own_bonds_Å": {"N1–H2": 1.02, "N1–H3": 1.02, "H4–Cl5": 1.35}, "bader_charge_e": -0.65, "bader_charges_e": {"N1": -1.41, "H2": 0.39, "H3": 0.39, "H4": 0.33, "Cl5": -0.34}, "work_function_eV": {"clean": 4.79, "with_it": 4.26}, "d_band_centre_of_the_bonded_atoms_when_clean_eV": -1.05, "largest_move_of_a_slab_atom_Å": 0.11, "wavenumbers_cm-1": "205i 64 114 155 167 419 494 569 690 709 791 1477 2090 3364 3475", "structure_Å": "N1 0.00 0.00 1.64; H2 0.52 0.75 2.11; H3 -0.85 -0.26 2.14; H4 1.38 -0.99 2.38; Cl5 2.59 -1.58 2.37; Si(s) 0.49 -0.69 0.01; Co(s) -0.58 1.47 -0.03; Co(s) 2.62 -1.72 0.02"}}, "doubts": ["Some of these results are doubtful; see the notes after them."], "notes_on_the_results": {"doubts": ["NH2* has a moment, but r²SCAN+rVV10 would make the whole slab a magnet. So that method ran without spin, and its energy includes rev-vdW-DF2's change with spin, of -0.00 eV."]}, "run_times": ["a search for a fragment's poses with the learned potential PET-MAD (100 atoms): 189 s on 16 vCPUs (AMD EPYC).", "a search for a step's saddles with the learned potential PET-MAD (101 atoms): 2,404 s on 16 vCPUs (AMD EPYC).", "rev-vdW-DF2 search for a saddle and its ends in our DFT code, with the learned potential PET-MAD choosing the steps (101 atoms): 772 s on 16 vCPUs (AMD EPYC).", "rev-vdW-DF2 relaxation of a slab in our DFT code (96 atoms): 26 s on 16 vCPUs (AMD EPYC).", "rev-vdW-DF2 single point on a slab in our DFT code, with a search for lower electronic states, 3 runs (96 to 101 atoms): 20 to 560 s each on 16 vCPUs (AMD EPYC).", "r²SCAN+rVV10 single point on a slab in our DFT code, with a search for lower electronic states, 2 runs (96 to 101 atoms): 140 to 173 s each on 16 vCPUs (AMD EPYC).", "optB88-vdW single point on a slab in our DFT code, with a search for lower electronic states, 2 runs (96 to 101 atoms): 38 to 71 s each on 16 vCPUs (AMD EPYC).", "RPBE single point on a slab in our DFT code, with a search for lower electronic states, 2 runs (96 to 101 atoms): 33 to 49 s each on 16 vCPUs (AMD EPYC).", "searches for saddles and their ends with a learned potential, and not DFT (101 atoms): 9 s on one shared H100.", "rev-vdW-DF2 force constants of an adsorbate by finite differences in our DFT code (101 atoms): 730 s on 16 vCPUs (AMD EPYC)."]}